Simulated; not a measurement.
{"formula": "Ba2YMnS5", "space_group": "Cmc2_1", "property": "refractive index and optical absorption", "method": {"name": "r²SCAN+rVV10 by independent particles, moved to HSE06's gap, without excitons, local fields, phonons or spin–orbit coupling", "program": "dft", "known_error": "We have no test on magnets, and in our tests on 54 other crystals with direct gaps over 1.2 eV, it missed the refractive index measured below the gap by 3% on average."}, "notes": ["HSE06 can hold up moments and open a false gap in a compound that is really a metal, as many with one d electron or a mixed valence are.", "The onsets share the error of HSE06's gap. In our tests on 44 magnetic insulators of 3d metals, HSE06 missed the measured gap, mostly an edge of absorption, by 0.7 eV on average, and was usually too wide.", "The remaining notes are on the crystal's structure and ground state.", "r²SCAN+rVV10 can choose the wrong magnetic order, or give one to a crystal that really has none."], "caution": "Some of these results are doubtful; see the notes after them.", "values": {"refractive_index_at_long_wavelengths": 2.76, "electronic_permittivity": 7.61, "refractive_index_at_589_nm": 2.07, "refractive_index_at_589_nm_by_polarisation": {"along a": 1.92, "along b": 2.31, "along c": 1.94}, "birefringence_at_long_wavelengths": 0.329, "birefringence_at_589_nm": 0.388, "abbe_number": null, "onset_of_direct_absorption_at_1_per_μm_eV": 0.98, "onset_above_band_gap_eV": 0.08, "onset_of_direct_absorption_at_10_per_μm_eV": 1.04, "direct_absorption_at_589_nm_per_μm": 10, "efficiency_of_an_ideal_solar_cell_0.5_μm_thick_by_direct_absorption_percent": 27.3}, "structure": {"cell": {"a": 4.165, "b": 17.641, "c": 12.661}, "sites": [["Ba", "4a", 0, 0.1226, 0], ["Ba", "4a", 0, 0.1282, 0.3543], ["Y", "4a", 0, 0.1974, 0.6644], ["Mn", "4a", 0, 0.4459, 0.2566], ["S", "4a", 0, 0.0326, 0.6814], ["S", "4a", 0, 0.3078, 0.0262], ["S", "4a", 0, 0.3172, 0.3136], ["S", "4a", 0, 0.3448, 0.6761], ["S", "4a", 0, 0.5005, 0.4137]], "relaxed_in": "r²SCAN+rVV10", "starting_structure": "a calculated one from the Alexandria database"}, "ground_state": {"method": "r²SCAN+rVV10", "program": "dft", "energy_above_hull_meV_per_atom": 57, "magnetic_order": "antiferromagnetic"}, "notes_on_the_results": {"notes": ["Every transition is moved up by 0.65 eV, which makes the least direct gap 0.98 eV, as in HSE06. The band gap in HSE06 is 0.90 eV, and without phonons nothing is absorbed between the two.", "The transition across r²SCAN+rVV10's least direct gap is weak: its Kane energy 2|p|²/m is 0.13 eV, as a mean over polarisations (0.32 along a, 0.02 along b and 0.06 along c). That is summed over the 2 transitions within about 0.03 eV of the lowest. No transition at that point up to 3.0 eV higher has a mean Kane energy of 1 eV. But absorption is strong just above that gap, so the transition across the least direct gap doesn't describe the edge.", "The polarisations' onsets lie close together: their spread, from where one reaches 1 per μm to where all do, is 0.02 eV.", "Up to 8 eV, the mean ε₂, smoothed, has peaks of 8.0 at 1.1 eV and 3.4 at 1.9 eV.", "Light of 589 nm lies above the direct gap, so the index there is the real part of a complex one, which we haven't tested and which can change fast with the wavelength. The mean index doesn't rise from 656 nm to 486, where it is 2.48 and 2.22, so it has no Abbe number.", "Sunlight (AM1.5G) offers 52.1 mA/cm² above the band gap of 0.90 eV, of which a film 500 nm thick on a mirror, with no reflection at its front, absorbs 48.4 by direct transitions. With only the radiative loss of a perfect absorber with that gap, a film's efficiency would be 27.3%. That is as uncertain as the absorption near the edge.", "The shift exceeds the gap that it corrects, so the strength of the absorption near the edge is uncertain. Where that absorption is strong, the index is uncertain too, even at long wavelengths. In a magnet one shift for all transitions is crude, and those within an ion's own shell, which colour many such crystals, are missing.", "The order of its spins splits polarisations that the given structure makes alike, so the spread of the onsets is unsure, and the birefringence may owe something to that order.", "The remaining notes are on the crystal's structure and ground state.", "Against the structure on which the magnetic orders were first compared, the lowest one's relaxation shifts atoms by up to 0.10 Å.", "Calculated moments can open a gap as narrow as this crystal's in one that is really a metal, as r²SCAN's do in TaSe₂, though a real gap may also be wider."]}, "run_times": {"this_property": ["HSE06 single point with band energies, 4 runs (36 atoms, 6 k-points, spin-polarised): from 2.9 min (bands at 8 k-points) to 5.5 min (bands at 15 k-points) on 32 vCPUs (AMD EPYC), summing to 18 min.", "PBEsol+U single point, 2 runs (36 atoms, 4 k-points, spin-polarised): 20 to 30 s each on 4 vCPUs (AMD EPYC).", "PBEsol+U search for the lowest filling of the orbitals (36 atoms, 4 k-points, spin-polarised, light settings): 25 s on 4 vCPUs (AMD EPYC).", "HSE06 single point with band energies (36 atoms, 6 k-points, bands at 8 k-points, spin-polarised): 19 min on 32 vCPUs (AMD EPYC).", "r²SCAN+rVV10 single point with independent-particle optics (36 atoms, 96 k-points, 247 empty bands, spin-polarised): 2.3 h on 32 vCPUs (AMD EPYC).", "r²SCAN+rVV10 single point with independent-particle optics (36 atoms, 96 k-points, 1 k-point for the optics, 125 empty bands, spin-polarised): 5.9 min on 16 vCPUs (AMD EPYC).", "Together these used 97 vCPU-hours."]}}